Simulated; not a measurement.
{"formula": "BaLaCuS3", "space_group": "Pnma", "property": "Seebeck coefficient against doping and temperature", "of": {"carriers": "holes"}, "method": {"name": "Boltzmann equation at a constant relaxation time, on HSE06's bands with spin–orbit coupling, as our own script fitted them to its levels and r²SCAN's", "program": "The DFT code and BoltzTraP2 26.3.1", "known_error": "In our only tests with gaps over 1 eV in r²SCAN, on three oxides and TiCoSb, whose gaps reach 2.2 eV, it fell short of all 14 measured coefficients, typically by a third."}, "notes": ["BoltzTraP2 interpolated the bands from 107 k-points that symmetry leaves distinct, and misses further points near the edges by about 2 meV.", "Each mass is that of one parabolic band with as many holes and the same conductivity or Seebeck coefficient.", "The values without an axis are for grains of all orientations side by side.", "While one sign of carrier conducts, the coefficient depends on how the relaxation time changes with energy, and not on its length. The second set of values has scattering in proportion to the density of states, which in doped crystals missed measurements by more, nearly always falling short, and sometimes had the wrong sign.", "Doping only moves the Fermi level in the static crystal's bands, which is crude at 10²¹ per cm³. Phonon drag and polarons are left out, and whether the crystal can be so doped or so heated isn't calculated.", "The remaining notes are on the crystal's structure and ground state.", "r²SCAN puts Cu's and Ag's filled d levels too high, so such a compound's gap is typically 0.6 to 1.1 eV too narrow, and can close."], "structure": {"cell": {"a": 11.365, "b": 4.244, "c": 11.833}, "sites": [["Ba", "4c", 0.183, 0.25, 0.0086], ["La", "4c", 0.011, 0.25, 0.6814], ["Cu", "4c", 0.2533, 0.25, 0.2918], ["S", "4c", 0.1124, 0.25, 0.4402], ["S", "4c", 0.2747, 0.25, 0.7055], ["S", "4c", 0.4483, 0.25, 0.3497]], "relaxed_in": "r²SCAN", "starting_structure": "a calculated one from the Materials Project"}, "values": {"net_doping_per_cm3": [1e+18, 1e+19, 1e+20, 1e+21], "seebeck_coefficient_microvolt_per_K": {"300 K": [501, 306, 136, 80], "600 K": [649, 452, 267, 141], "900 K": [740, 542, 349, 184]}, "seebeck_coefficient_with_scattering_by_density_of_states_microvolt_per_K": {"300 K": [427, 235, 65, -35], "600 K": [544, 346, 156, 22], "900 K": [623, 425, 231, 76]}, "seebeck_coefficient_by_axis_microvolt_per_K": {"a": {"300 K": [503, 308, 137, 47], "600 K": [632, 435, 247, 111], "900 K": [712, 514, 320, 152]}, "b": {"300 K": [522, 328, 172, 136], "600 K": [726, 529, 344, 192], "900 K": [804, 606, 410, 224]}, "c": {"300 K": [491, 296, 118, 20], "600 K": [599, 402, 211, 60], "900 K": [668, 470, 275, 103]}}, "conductivity_over_relaxation_time_1e18_per_ohm_m_s": {"300 K": [0.025, 0.24, 2.1, 8.5], "600 K": [0.014, 0.14, 1.2, 8.2], "900 K": [0.0096, 0.096, 0.93, 7.6]}, "conductivity_over_relaxation_time_by_axis_1e18_per_ohm_m_s": {"a": {"300 K": [0.019, 0.19, 1.6, 5.8], "600 K": [0.01, 0.1, 0.91, 5.2], "900 K": [0.0063, 0.063, 0.6, 4.4]}, "b": {"300 K": [0.016, 0.16, 1.4, 12], "600 K": [0.014, 0.14, 1.3, 13], "900 K": [0.013, 0.13, 1.3, 13]}, "c": {"300 K": [0.04, 0.39, 3.1, 7.8], "600 K": [0.018, 0.17, 1.5, 6.3], "900 K": [0.0092, 0.091, 0.85, 5.0]}}, "fermi_level_below_the_valence_band_top_eV": {"300 K": [-0.09, -0.02, 0.06, 0.17], "600 K": [-0.26, -0.14, -0.01, 0.14], "900 K": [-0.46, -0.28, -0.1, 0.1]}, "conductivity_mass_in_electron_masses": {"300 K": [1.1, 1.2, 1.4, 3.3], "600 K": [2.0, 2.1, 2.3, 3.4], "900 K": [2.9, 2.9, 3.0, 3.7]}, "seebeck_mass_in_electron_masses": {"300 K": [1.1, 1.1, 1.1, 2.8], "600 K": [1.7, 1.7, 1.8, 2.8], "900 K": [2.3, 2.3, 2.3, 2.8]}, "highest_power_factor_over_relaxation_time_1e10_W_per_m_K2_s": {"300 K": 5.5, "600 K": 16, "900 K": 26}, "doping_at_that_power_factor_per_cm3": {"300 K": 1e+21, "600 K": 1e+21, "900 K": 1e+21}, "seebeck_coefficient_at_that_power_factor_microvolt_per_K": {"300 K": 80, "600 K": 141, "900 K": 184}, "with_a_coefficient_of_at_least_100_microvolt_per_K": {"highest_power_factor_over_relaxation_time_1e10_W_per_m_K2_s": {"300 K": 3.8}, "doping_at_that_power_factor_per_cm3": {"300 K": 8e+19}, "seebeck_coefficient_at_that_power_factor_microvolt_per_K": {"300 K": 152}}, "gap_of_these_bands_eV": 1.92}, "ground_state": {"method": "r²SCAN", "program": "dft", "energy_above_hull_meV_per_atom": 0, "magnetic_order": "none"}, "notes_on_the_results": {"notes": ["The bands are r²SCAN's, corrected by a fit to HSE06's own levels at 46 k-points. Near the edges the fit misses a point that is left out of it by about 11 meV, on average.", "The bands have a gap of 1.92 eV, against a gap of 1.27 eV in r²SCAN with spin–orbit coupling. HSE06 places f bands only roughly, so these results would be unreliable if the narrow f bands of La lay near a band edge, which this calculation doesn't tell.", "Within 0.3 eV of their top, the valence bands have maxima at Γ (one valley), at Γ (one valley, 0.15 eV lower) and at the zone-boundary point k = (0.5, 0, 0.5) (one valley, 0.16 eV lower). Here k is in the reciprocal axes of the conventional cell. Near the valence band's top the fit misses one of HSE06's own levels by 43 meV, so a valley there may be only the fit's, and the holes' masses and coefficients may be well off. Valleys with a barrier of under 15 meV between them count as one.", "The highest power factor is sought among the dopings of 10¹⁷ to 10²¹ per cm³ that give the coefficient the carriers' own sign, and leave the Fermi level within 0.5 eV of the gap. At 300, 600 and 900 K it is still rising at one of those limits. At 300 K its coefficient is under 100 μV/K in size, so the carriers' own conduction of heat would leave a poor thermoelectric."]}, "run_times": {"this_property": ["r²SCAN+SOC single point with band energies, 5 runs (24 atoms, 20 k-points): from 22 s (bands at 4 k-points) to 83 s (bands at 47 k-points) on 16 vCPUs (AMD EPYC), summing to 4.3 min.", "Gaussian-process model of a hybrid's correction to the bands, 4 runs: 1 to 3 s each on 4 vCPUs (Intel Xeon), summing to 8 s.", "HSE06+SOC single point with band energies, 6 runs (24 atoms, 6 k-points, light settings): from 1.7 min (bands at 6 k-points) to 3.1 min (bands at 9 k-points) on 32 vCPUs (AMD EPYC), summing to 14 min.", "BoltzTraP2, band interpolation and Boltzmann transport (24 atoms, 17 bands, 107 irreducible k-points): 4 s on 4 vCPUs (Intel Xeon).", "BoltzTraP2, band interpolation and search for valleys (24 atoms, 17 bands, 107 irreducible k-points): 2 s on 4 vCPUs (Intel Xeon).", "Together these used 8.6 vCPU-hours."]}}